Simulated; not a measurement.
{"material": "amorphous Ti₇₀B₃₀", "family": "amorphous metals", "design": {"base": "Ti", "second": "B", "second_percent": 30, "third": null, "third_percent": 0, "fourth": null, "fourth_percent": 0}, "nominal_atomic_percent": {"B": 30.0, "Ti": 70.0}, "method": "One cell of this glass, which learned potentials quenched from the melt and DFT then relaxed. One cell's values scatter about the glass's. So fast a quench leaves more disorder than a real glass has, and the composition may really crystallise or unmix. VASP then calculated the cells in r²SCAN at one k-point, without spin. A cell counts as relaxed if no force is over 0.15 eV/Å. A learned potential proposes how the ions follow a strain, and directions in which it slides are pinned. That can leave one cell's modulus a fifth too high. The moduli are Voigt's averages, an upper bound. Neighbours are counted within the mean of their solid-angle shells (but within 0.4 Å of the sum of their covalent radii for a pair of B or P with B, Si, P or Ge), and their means are over the atoms. The mean bond length is over all those pairs. The check against measurements used each kind of bond's median instead, and not this mean. The formation energy is from the elements' crystals and molecules, whose runs had their own cutoff and k-meshes, with no correction.", "check_against_measurements": {"summary": "Against measurements on amorphous metals, this method's mean error, and its root-mean-square error in a change, were: density 3% high and 9% (31 cases); Young's modulus 9% low and 17% (58 cases, and 2 with no value). Over amorphous materials of all sorts, they were 1% high and 2% for 50 bond lengths, and 1% high and 13% for 53 coordination numbers. No formation energy or thermal conductivity was compared. Magnetisations were compared almost only for alloys rich in Fe, Co and Ni. The spins start parallel, so a dilute alloy can keep a moment here and really be no ferromagnet, as Co₄₅Y₅₅ did, with 0.12 T.", "properties": {"density": {"bar": "missed, with an error in a change of 9%, against a bar of 5.5% and 80% for predicting no change", "least_change_taken_as_resolved": "10%"}, "Young's modulus": {"bar": "missed, with an error in a change of 17% (20% among films), against a bar of 11% and 81% for predicting no change", "least_change_taken_as_resolved": "22%"}}}, "atoms_in_the_cell": {"B": 30, "Ti": 70}, "density_g_per_cm3": 4.474, "youngs_modulus_gpa": null, "mean_coordination": 11.62, "mean_bond_length_angstrom": 2.697, "formation_energy_ev_per_atom": -0.28, "bulk_modulus_gpa": null, "shear_modulus_gpa": null, "failures": [], "structure_from_the_learned_potential": {"cubic_cell_side_angstrom": 11.11, "positions_angstrom": {"B": [[11.041, 5.021, 7.786], [9.157, 5.101, 4.847], [0.206, 8.703, 3.224], [8.424, 10.765, 9.916], [5.578, 3.401, 4.941], [1.188, 9.121, 4.681], [7.699, 0.118, 2.456], [3.961, 6.264, 7.215], [10.57, 1.733, 2.162], [5.167, 6.825, 6.157], [2.845, 4.339, 1.772], [6.95, 3.418, 0.576], [4.879, 10.637, 0.564], [1.116, 4.624, 1.355], [7.901, 0.342, 8.406], [9.1, 7.454, 0.892], [2.413, 1.253, 4.113], [8.428, 2.931, 10.834], [4.307, 7.391, 10.237], [8.328, 4.889, 3.272], [0.557, 0.313, 8.4], [2.972, 8.449, 10.665], [3.155, 10.115, 0.115], [6.083, 2.341, 6.285], [5.823, 10.106, 5.276], [10.137, 6.74, 10.711], [5.973, 8.05, 10.428], [8.701, 7.953, 7.873], [0.752, 7.516, 10.536], [0.649, 7.406, 4.207]], "Ti": [[5.497, 10.217, 2.861], [2.553, 7.348, 5.627], [9.448, 1.003, 3.948], [8.35, 2.615, 2.14], [0.732, 5.286, 10.04], [8.728, 5.114, 0.896], [8.088, 0.172, 6.141], [1.469, 9.657, 9.506], [1.786, 5.354, 3.475], [3.957, 2.764, 3.29], [2.232, 4.699, 7.22], [5.822, 5.934, 0.216], [7.74, 2.516, 7.765], [2.803, 0.485, 7.856], [10.795, 7.261, 8.341], [0.956, 2.619, 8.419], [6.877, 5.958, 4.784], [4.55, 8.435, 1.159], [8.099, 6.989, 9.879], [5.804, 4.568, 7.014], [0.402, 0.563, 6.16], [4.664, 3.525, 0.534], [3.797, 2.331, 6.021], [3.97, 4.989, 9.334], [5.057, 8.084, 4.292], [10.157, 3.306, 6.442], [9.979, 9.111, 10.589], [7.632, 9.397, 3.95], [2.535, 8.335, 3.053], [9.781, 10.015, 7.971], [2.516, 7.224, 8.733], [0.136, 6.816, 1.623], [1.533, 2.471, 2.272], [1.32, 9.383, 6.962], [8.643, 5.745, 6.993], [9.467, 4.416, 9.241], [4.837, 2.517, 8.516], [0.735, 10.966, 3.324], [10.66, 3.091, 0.396], [1.343, 2.974, 5.107], [6.282, 1.193, 4.27], [10.447, 3.991, 3.247], [5.916, 1.344, 1.569], [3.186, 0.174, 2.119], [4.563, 9.698, 9.547], [7.138, 8.389, 6.282], [6.733, 4.253, 9.624], [0.102, 5.776, 5.646], [9.432, 6.963, 3.605], [7.076, 7.17, 2.161], [10.104, 8.896, 5.424], [9.743, 1.421, 9.321], [3.731, 1.11, 10.533], [7.895, 3.29, 4.976], [9.236, 0.537, 0.782], [4.303, 8.861, 6.999], [1.237, 9.24, 1.037], [2.211, 3.315, 10.8], [6.261, 4.127, 2.751], [5.6, 0.243, 7.263], [7.118, 9.402, 8.775], [4.03, 5.069, 5.049], [2.678, 6.335, 0.537], [7.151, 9.644, 0.526], [0.931, 0.694, 0.003], [4.354, 5.989, 2.572], [9.486, 9.387, 2.202], [5.79, 6.98, 8.435], [3.321, 10.488, 5.015], [6.738, 1.17, 10.185]]}}, "structure_relaxed_by_dft": {"cubic_cell_side_angstrom": 11.09, "positions_angstrom": {"B": [[10.932, 4.944, 7.75], [9.243, 4.978, 4.863], [0.145, 8.713, 3.259], [8.351, 10.752, 9.896], [5.537, 3.37, 4.915], [1.206, 9.136, 4.661], [7.766, 0.076, 2.509], [3.909, 6.191, 7.224], [10.55, 1.727, 2.191], [5.067, 6.774, 6.139], [2.776, 4.353, 1.614], [6.999, 3.448, 0.606], [4.89, 10.599, 0.645], [1.062, 4.606, 1.258], [7.813, 0.317, 8.387], [8.902, 7.505, 0.723], [2.44, 1.247, 4.063], [8.458, 2.891, 10.954], [4.299, 7.389, 10.275], [8.398, 4.908, 3.305], [0.579, 0.343, 8.398], [3.021, 8.48, 10.698], [3.183, 10.108, 0.202], [5.972, 2.366, 6.26], [5.783, 10.046, 5.291], [10.025, 6.788, 10.647], [5.937, 8.068, 10.322], [8.852, 8.069, 7.736], [0.605, 7.506, 10.526], [0.668, 7.443, 4.244]], "Ti": [[5.683, 10.058, 2.82], [2.581, 7.382, 5.648], [9.424, 0.958, 3.993], [8.374, 2.607, 2.215], [0.576, 5.286, 9.979], [8.734, 5.092, 0.865], [7.887, 0.002, 6.161], [1.49, 9.598, 9.525], [1.78, 5.406, 3.341], [3.916, 2.927, 3.243], [2.232, 4.668, 7.41], [6.009, 6.003, 0.285], [7.799, 2.399, 7.549], [2.784, 0.551, 8.025], [10.805, 7.264, 8.288], [0.804, 2.631, 8.354], [6.91, 5.917, 4.833], [4.586, 8.393, 1.172], [8.089, 6.938, 9.607], [5.89, 4.592, 7.013], [0.533, 0.641, 6.07], [4.712, 3.59, 0.602], [3.777, 2.129, 5.86], [4.038, 5.103, 9.51], [5.009, 8.034, 4.323], [10.146, 3.274, 6.308], [9.917, 9.126, 10.495], [7.762, 9.352, 4.109], [2.494, 8.245, 2.982], [9.781, 10.151, 7.923], [2.492, 7.234, 8.782], [11.073, 6.795, 1.59], [1.586, 2.418, 2.119], [1.334, 9.418, 7.007], [8.717, 5.764, 6.93], [9.316, 4.312, 9.18], [4.389, 2.781, 8.384], [0.727, 10.977, 3.301], [10.635, 3.061, 0.371], [1.484, 3.109, 5.04], [6.258, 1.173, 4.255], [10.508, 3.882, 3.287], [6.039, 1.299, 1.521], [3.271, 0.148, 2.181], [4.54, 9.725, 9.557], [7.03, 8.221, 6.329], [6.698, 4.194, 9.6], [0.21, 5.753, 5.662], [9.492, 6.911, 3.794], [7.19, 7.192, 2.336], [10.161, 8.729, 5.594], [9.674, 1.446, 9.319], [3.879, 1.183, 10.613], [7.848, 3.254, 4.962], [9.236, 0.529, 0.748], [4.303, 8.917, 7.002], [1.22, 9.237, 1.032], [2.147, 3.306, 10.656], [6.317, 4.117, 2.77], [5.542, 0.38, 7.379], [7.096, 9.347, 8.714], [3.933, 4.968, 5.154], [2.524, 6.409, 0.575], [7.171, 9.551, 0.46], [1.003, 0.705, 10.905], [4.38, 5.892, 2.503], [9.381, 9.332, 2.172], [5.622, 6.952, 8.428], [3.264, 10.335, 4.954], [6.866, 1.349, 10.156]]}}, "notes_on_the_results": {"why_null": "Values of youngs_modulus_gpa, bulk_modulus_gpa and shear_modulus_gpa that aren't known to be sound are left out."}, "run_times": ["melt and quench on the learned potential PET-MAD-S 1.6, 6 runs (100 atoms): 3,387 to 7,346 s each on 4 vCPUs (AMD EPYC, Intel Xeon).", "r²SCAN relaxation in VASP, 6 runs (100 atoms): 771 to 2,061 s each on 16 vCPUs (AMD EPYC, Intel Xeon).", "r²SCAN elastic constants in VASP, 6 runs (100 atoms): 1,174 to 2,127 s each on 16 vCPUs (AMD EPYC, Intel Xeon)."]}